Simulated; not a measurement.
{"formula": "Ba2AmTaO6", "space_group": "C2/m", "property": "refractive index and optical absorption", "method": {"name": "r²SCAN by independent particles, moved to HSE06's gap, without excitons, local fields, phonons or spin–orbit coupling", "program": "dft", "known_error": "We have no test on magnets, and in our tests on 54 other crystals with direct gaps over 1.2 eV, it missed the refractive index measured below the gap by 3% on average."}, "notes": ["Spin–orbit coupling, which is left out, splits a partly filled f shell, and may change the gap and this spectrum markedly.", "The onsets share the error of HSE06's gap. We have no test on such magnets, and in our tests on four magnetic dioxides of actinides HSE06 missed the measured gap by 0.3 eV on average.", "Coordinates of k are in the reciprocal axes of the conventional cell.", "The remaining notes are on the crystal's structure and ground state.", "Nearly all the compounds of Am from which the hull is built are copies of like elements' compounds, so a missing competing phase is likelier than usual.", "A partly filled 5f shell has several states in r²SCAN, and a calculation can end in one that is up to 0.1 eV per atom above the lowest, with another gap and another ranking of the magnetic orders. In our tests against measurement, r²SCAN bound trivalent americium too weakly, by about 0.8 eV for each Am atom, and tetravalent by 0.4. So it can make americium divalent where it really isn't.", "The ground state's moments on americium are the spins alone, without the orbital moments that spin–orbit coupling brings. In trivalent americium, the usual kind, the orbital moment cancels the spin, so americium may really have no moment.", "r²SCAN puts the filled 5f levels of americium too high and the empty ones too low, so the real gap may be much wider than r²SCAN's, as it was by 1.5 to 2 eV in our tests of three dioxides.", "With spin–orbit coupling a gap in r²SCAN is usually too narrow, so it needn't be nearer the real one than the gap without.", "r²SCAN can choose the wrong magnetic order, or give one to a crystal that really has none."], "caution": "Some of these results are doubtful; see the notes after them.", "values": {"refractive_index_at_long_wavelengths": 2.02, "electronic_permittivity": 4.08, "refractive_index_at_589_nm": 2.07, "refractive_index_at_589_nm_by_polarisation": {"nearly perpendicular to the bc plane": 2.03, "along b": 2.08, "at 9° from c": 2.1}, "birefringence_at_long_wavelengths": 0.048, "birefringence_at_589_nm": 0.067, "abbe_number": 20, "onset_of_direct_absorption_at_1_per_μm_eV": 3.16, "onset_above_band_gap_eV": 0.21, "onset_of_direct_absorption_at_10_per_μm_eV": 3.16, "direct_absorption_at_589_nm_per_μm": 0, "efficiency_of_an_ideal_solar_cell_0.5_μm_thick_by_direct_absorption_percent": 2.0}, "structure": {"cell": {"a": 10.499, "b": 5.994, "c": 6.104, "beta": 125.16}, "sites": [["Ba", "4i", 0.2477, 0, 0.7444], ["Am", "2a", 0, 0, 0], ["Ta", "2d", 0, 0.5, 0.5], ["O", "4i", 0.2714, 0, 0.2113], ["O", "8j", 0.0321, 0.2644, 0.3039]], "relaxed_in": "r²SCAN", "starting_structure": "a guess, made by putting other elements into another crystal's structure, with its cell estimated from like compounds, by learned potentials and a fit to DFT's volumes"}, "ground_state": {"method": "r²SCAN", "program": "dft", "energy_above_hull_meV_per_atom": 0, "magnetic_order": "ferromagnetic", "kind_of_order_is_decided_in_this_method": false}, "notes_on_the_results": {"notes": ["Every transition is moved up by 2.47 eV, which makes the least direct gap 3.16 eV, as in HSE06. The band gap in HSE06 is 2.94 eV, and without phonons nothing is absorbed between the two.", "The transition across r²SCAN's least direct gap, at a point near k = (0.44, 0, −0.37), is weak: its Kane energy 2|p|²/m is 0.02 eV, as a mean over polarisations. No transition at that point up to 3.0 eV higher has a mean Kane energy of 1 eV. But absorption is strong just above that gap, so the transition across the least direct gap doesn't describe the edge.", "Up to 10 eV, the mean ε₂, smoothed by 0.1 eV, has peaks of 1.3 at 5.8 eV and 6.0 at 8.3 eV.", "Sunlight (AM1.5G) offers 2.2 mA/cm² above the band gap of 2.94 eV, of which a film 500 nm thick on a mirror, with no reflection at its front, absorbs 0.8 by direct transitions. With only the radiative loss of a perfect absorber with that gap, a film's efficiency would be 2.0%. That is as uncertain as the absorption near the edge.", "The shift exceeds the gap that it corrects, so the strength of the absorption near the edge is uncertain. Where that absorption is strong, the index is uncertain too, even at long wavelengths. In a magnet one shift for all transitions is crude, and those within an ion's own shell, which colour many such crystals, are missing. With Am, spin–orbit coupling could lower the edge by anything from almost nothing to about 1.2 eV, and no value from this spectrum is corrected for that. If p, d or f levels of Am form a band edge, spin–orbit coupling mixes them, which can brighten a weak or forbidden transition, though not one that parity forbids. r²SCAN misplaces the f levels of Am, so the transitions from or to them are unreliable.", "The remaining notes are on the crystal's structure and ground state.", "The magnetic order is undecided, since the lowest states are too close to rank with confidence."]}, "run_times": {"this_property": ["HSE06 single point with band energies, 2 runs (10 atoms, 48 k-points, bands at 6 k-points, spin-polarised): 3.9 to 8.1 min each on 16 vCPUs (Intel Xeon).", "PBEsol+U single point, 2 runs (10 atoms, 16 k-points, spin-polarised): 12 to 17 s each on 4 vCPUs (Intel Xeon).", "PBEsol+U search for the lowest filling of the orbitals (10 atoms, 16 k-points, spin-polarised, light settings): 72 s on 4 vCPUs (Intel Xeon).", "r²SCAN single point with independent-particle optics, 2 runs (10 atoms, 288 k-points, spin-polarised): 45 s (1 k-point for the optics, 41 empty bands) and 12 min (60 empty bands, k·p interpolation between the k-points) on 16 vCPUs (Intel Xeon).", "Together these used 6.7 vCPU-hours."]}}